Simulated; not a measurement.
{"formula": "AgAlTeSe", "space_group": "I2_12_12_1", "property": "point defect", "of": {"defect": "interstitial H"}, "method": {"name": "r²SCAN+rVV10 supercell at one k-point, searched from several starting structures in PBEsol, corrected for its size, and set against HSE06's band edges", "program": "VASP 6.6.1, with our DFT code for the band edges and the permittivity, and pydefect 0.10.1 for the correction", "known_error": "Hydrogen's levels were 0.07 eV from measured ones on average in eight semiconductors; formation energies were 0.5 eV off for Schottky and Frenkel pairs, nearly all in halides, and a like calculation of neutral oxygen vacancies was 0.8 eV off."}, "notes": ["Charges from +1 to −1 were calculated, in a supercell of 48 atoms whose images lie 11.4 Å apart. There, at one mean-value k-point, away from Γ, VASP relaxed twelve defect structures with PBEsol, and then, with r²SCAN+rVV10, the best at each charge that the defect held. A relaxation stops, often at its first step in the second functional, once it is predicted to gain under 4 meV more in the first or 8 meV in the second, and that gain is counted. One that runs out of steps may have up to 50 meV left. The size correction (after Kumagai and Oba) uses a static permittivity of 8.8 to 9.2 by axis.", "H₂ is taken as no richer than at 1000 K and 1 bar, and all else is at 0 K.", "Only its likeliest places were calculated, so a lower one may have been missed. Only the nearest neighbours are listed, so longer bonds may be left out.", "The remaining notes are on the crystal's structure and ground state.", "r²SCAN+rVV10 puts Cu's and Ag's filled d levels too high, so such a compound's gap is typically 0.6 to 1.1 eV too narrow, and can close.", "With spin–orbit coupling a gap in r²SCAN+rVV10 is usually too narrow, so it needn't be nearer the real one than the gap without."], "values": {"host_band_gap_eV": 2.07, "stable_charges": [1, -1], "transition_levels": [{"charges": "+1/-1", "above_valence_band_eV": 1.05, "below_conduction_band_eV": 1.01}], "formation_energy_with_fermi_level_at_valence_band_top_eV": {"+1": 0.73, "-1": 2.84}, "formation_energy_with_fermi_level_in_mid_gap_eV": 1.76, "growth_for_these_energies": {"favours_the_defect": "most", "chemical_potentials_from_elements_at_0_K_eV": {"H": -0.71}, "in_equilibrium_with": ["H₂ gas at 1000 K and 1 bar"]}}, "structure": {"cell": {"a": 6.078, "b": 6.281, "c": 11.382}, "sites": [["Ag", "4c", 0, 0.25, 0.1107], ["Al", "4c", 0, 0.25, 0.6164], ["Te", "4a", 0.7328, 0, 0.25], ["Se", "4b", 0.25, 0.9593, 0]], "relaxed_in": "r²SCAN+rVV10", "starting_structure": "a calculated one, made by putting other elements into a structure from the Materials Project or the Crystallography Open Database and relaxing it with the learned potential PET-OMat"}, "ground_state": {"method": "r²SCAN+rVV10", "program": "our DFT code", "energy_above_hull_meV_per_atom": 27, "magnetic_order": "none"}, "notes_on_the_results": {"notes": ["Aligned by the mean electrostatic potential, HSE06's valence-band top lies 0.36 eV below r²SCAN+rVV10's, and its conduction-band bottom 0.14 eV above r²SCAN+rVV10's, whose gap is 1.57 eV with the supercell's settings. These values leave out spin–orbit coupling, which narrows the ground state's gap by 0.14 eV. Unless it is said below, a deep level stays put while those edges move, so its depth changes by that edge's shift.", "The level (+1/−1) takes more than one electron at once (negative U), and there the charge 0 lies 0.96 eV higher by a hydrogen-like estimate.", "At a charge of +1, it has 1 Se at 1.52 Å. At a charge of −1, it has 2 Al at 1.76 to 1.79 Å."]}, "run_times": {"this_property": ["Our DFT code, r²SCAN single point, 2 runs (8 atoms): 12 s (48 k-points) and 19 s (180 k-points) on 4 vCPUs (AMD EPYC).", "Our DFT code, r²SCAN single point with band energies, 2 runs (8 atoms, 48 k-points): 9 s (bands at 4 k-points) and 21 s (bands at 76 k-points) on 4 vCPUs (AMD EPYC).", "Our DFT code, HSE06 single point with band energies (8 atoms, 48 k-points, bands at 2 k-points): 57 s on 16 vCPUs (AMD EPYC).", "Our DFT code, r²SCAN single point with band energies (8 atoms, 5×5×5 k-mesh, bands at 4 k-points): 12 s on 4 vCPUs (AMD EPYC).", "Our DFT code, r²SCAN DFPT Γ-point phonons, permittivity and Born charges with their ground state (8 atoms, 72 k-points, 6×6×6 k-mesh for the density and further k-points of its own for the field's response): 56 s on 16 vCPUs (AMD EPYC).", "pydefect, finite-size charge corrections, 12 runs: 2 to 3 s each on 4 vCPUs (Intel Xeon), summing to 27 s.", "Its runs, timed or not, include those on the perfect crystal, and any on an element, but not those behind its hull of competing phases."]}}